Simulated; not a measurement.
{"formula": "YbPdZn", "space_group": "Pnma", "property": "optical response and colour of a metal", "method": {"name": "r²SCAN", "program": "dft", "known_error": "In our tests on 21 metals, its reflectance near 633 nm missed the measured one by 4 percentage points in the median, but by 19 to 28 in copper, TiN and AuAl₂, and in an earlier test by 38 in VN."}, "notes": ["The spectrum is that of independent particles, without local fields or spin–orbit coupling. The free electrons' damping isn't calculated, but taken as 0.1 eV. The transitions between bands are smeared by 0.1 eV, and their lifetimes, which would smooth peaks and dips, are left out.", "A reflectance is a flat surface's at normal incidence, and the colour is that of its mirror reflection in daylight. They and ε are means over polarisations. The film is free-standing and has that mean ε, and the sunlight is AM1.5G. The sphere is far smaller than the wavelength, and a value for a range is a mean over photon energy.", "Correlation, which makes the electrons of a narrow f band heavier, is left out, so the real plasma energies are probably lower. r²SCAN misplaces the f levels of Yb, so the transitions from or to them are unreliable.", "The lowest plasmon is taken as the first energy at which ε₁ rises through zero with an ε₂ under 2, or under 5 if that zero is sharp. The strongest peak of energy loss can lie far higher. Over 8 eV ε₁ often grazes zero, so the plasmon can be many eV wide, and another zero could have counted. Its energy hasn't been tested against measurement.", "The remaining notes are on the crystal's structure and ground state.", "r²SCAN binds trivalent Yb too weakly, by about 0.6 eV for each Yb atom beyond its usual error, and divalent YbCl₂ by 0.4, in our tests against measurement. It also puts Yb's filled 4f levels too high, which narrows the gap of a compound of divalent Yb or closes it."], "caution": "The crystal's structure or ground state is in some doubt; see the notes after the results.", "values": {"unscreened_plasma_energy_of_free_electrons_eV": 3.69, "least_unscreened_plasma_energy_over_polarisations_eV": 3.18, "polarisation_of_plasmon_and_onset": "along b", "lowest_plasmon_eV": 12.61, "interband_onset_eV": null, "reflectance_percent": {"450 nm": 58, "550 nm": 61, "633 nm": 61, "650 nm": 61}, "permittivity_at_633_nm": {"ε1": -7.0, "ε2": 17}, "interband_ε2": {"0.5 eV": 100, "0.75 eV": 69, "1 eV": 42, "1.25 eV": 28, "1.5 eV": 22, "2 eV": 17, "3 eV": 7.6, "5 eV": 3.8}, "plasmonic_quality_−ε1/ε2_at_633_nm": 0.42, "colour_CIELAB": {"L*": 83, "a*": -3, "b*": 3, "C*": 4}, "sunlight_absorbed_by_an_opaque_piece_percent": 34, "daylight_through_a_10_nm_film_percent": 27, "width_of_hyperbolic_range_eV": 0.0, "absorption_of_a_small_sphere_in_water_um2_per_um3": {"400 to 700 nm": 23, "700 to 1350 nm": 4.8}, "mean_interband_ε2_from_800_to_2500_nm": 50}, "structure": {"cell": {"a": 6.944, "b": 4.255, "c": 7.818}, "sites": [["Yb", "4c", 0.0206, 0.25, 0.1907], ["Pd", "4c", 0.2774, 0.25, 0.8894], ["Zn", "4c", 0.1586, 0.25, 0.5715]], "relaxed_in": "r²SCAN", "starting_structure": "a calculated one from the Materials Project"}, "ground_state": {"method": "r²SCAN", "program": "dft", "energy_above_hull_meV_per_atom": 0, "magnetic_order": "none"}, "notes_on_the_results": {"notes": ["The free electrons' plasma energy is 3.69 eV (3.7 along a, 4.1 along b and 3.2 along c). The plasmon is given for light polarised along b, where the crystal conducts best. That polarisation's ε₁ first rises through zero at 7.06 eV, but with an ε₂ of 2.1 that is too damped to count as a plasmon. With such a loss a zero counts only if its width is under a fifth of its energy, and this one's width is 1.60 eV. The lowest zero that is sharp, or has little loss, is the plasmon at 12.61 eV. By axis, the lowest plasmons are: 7.13 eV along a, none under 8 eV (a zero at 7.06 eV is too damped) along b and none under 8 eV (a zero at 7.06 eV is too damped) along c.", "For light polarised along b, the ε₂ of the transitions between bands is already over 1 at 0.3 eV, the lowest energy that is looked at, so no onset is given. A clear window, in which it stays under 1 just above the plasmon, is looked for only where the plasmon lies under 5 eV.", "At 633 nm, depending on the polarisation, it reflects 60% along a, 62% along b and 60% along c, a contrast of 2 points.", "The absorption of a small sphere of it in water has no strong, clear peak between 0.5 and 5 eV, but rises to 118 μm² per μm³ by 5 eV. The sphere's plasmon needs ε₁ near −3.5 and a small ε₂.", "From 7.06 eV to 7.12 eV, ε₁ is negative for one polarisation and positive for another. But to count as hyperbolic it has to be larger in size than ε₂ in both, and no such range is 0.05 eV wide. Within that stretch it comes nearest at 7.09 eV, where ε is −0.11 + 2.1i along a, 0.09 + 2.1i along b and 0.03 + 2.4i along c.", "The remaining notes are on the crystal's structure and ground state.", "Learned potentials relaxed some other structures of this formula and put them higher, and DFT didn't calculate them, so one may still be lower.", "Spin–orbit coupling takes the ground state's density of states at the Fermi level from 0.67 to 1.49 per eV per atom. So large a change may come from a sharp peak, and is then unreliable."]}, "run_times": {"this_property": ["r²SCAN single point with independent-particle optics (12 atoms, 240 k-points, 60-point k-mesh for the optics, 217 bands, k·p interpolation between the k-points): 3.3 min on 4 vCPUs (AMD EPYC)."]}}